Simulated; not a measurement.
{"material": "amorphous Ho₀.₇Ta₀.₃O₁.₈ on GaN", "family": "amorphous insulators on GaN and silicon carbide", "design": {"channel": "GaN", "host": "Ho", "guest": "Ta", "share": 0.3, "nitrogen": 0}, "what": "one periodic stack of amorphous Ho₀.₇Ta₀.₃O₁.₈ and GaN(0001), with two interfaces", "formula": "Ga120Ho25Ta11H18N120O74", "method": "Quenched from the melt with the learned potential PET-MAD, and partly relaxed in r²SCAN (our DFT code) with the channel's inner planes held. The barriers use this stack's line-up, HSE06 edges for the channel, and dielectric-dependent PBE0 edges for the vibrating glass. The channel is two mirrored halves, whose backs are capped with hydrogen and face each other across a gap.", "check_against_measurements": {"summary": "Barriers for holes were compared with 18 photoemission values from three groups, mostly of simple oxides on GaN. A change of insulator within one group's values was 0.63 eV off, against 1.03 eV for predicting no change, but among the metal oxides alone it was hardly better than predicting no change. Barriers for electrons failed the same check (1.6 eV off, no better than no change), and oxynitrides, the interface's own dipole and the other properties are unchecked.", "properties": {"barrier for holes": {"bar": "missed, with an error in a change of 0.63 eV, where 0.5 was allowed and predicting no change gives 1.03", "least_change_taken_as_resolved": "0.65 eV"}}, "failed": {"barrier for electrons": "an error in a change of 1.63 eV, against a bar of 0.50 and 1.60 for predicting no change"}}, "known_limit": "Against 12 measured cases on GaN and SiC, ten of this method's conduction edges were within about 0.8 eV, as often high as low. MgO's was about 3 eV too low, and that of an oxide of Al and Ti 1.5 eV too high. So a change in the barrier for electrons between insulators was no better than predicting none. Where our DFT code holds a lanthanide's 4f shell in the core, it uses pslibrary's PAW files with an added f projector. That projector was set by agreement with VASP, so a repeat in VASP isn't wholly independent.", "caveats": ["The learned potential treated Ho as Y. DFT has Ho with its 4f shell in the core, so the edges leave out any 4f levels.", "By our own rule, a cell is partly crystallised if its cations' strongest Bragg peak is over half a perfect crystal's. Glassy ones have 0.15 to 0.4 of it, and some lie between.", "The hybrid's gaps of these glasses can miss those of real films by about 2 eV either way. Silica's is 9.9 eV against a measured 8.9 (Afanas'ev and Stesmans, 2000), and MgO's barriers on GaN are 2.3 eV for holes and 0.1 for electrons, against a measured 1.2 and 2.8 (Supardan and colleagues, 2019)."], "quench_ps": 13.8, "partly_crystallised": false, "strongest_bragg_peak_of_the_cations": 0.299, "barriers_ev": {"electrons": 1.692, "holes": 1.203}, "r2scan_gap_at_one_k_point_ev": 2.183, "largest_force_left_ev_angstrom": 0.079, "structure_from_learned_potential": {"lattice_angstrom": [[9.567, 5.524, 0.0], [-9.567, 5.524, 0.0], [0.0, 0.0, 45.761]], "sites_fractional": [["Ga", 0.0055, 0.5109, 0.6151], ["Ga", 0.1634, 0.8377, 0.6136], ["Ga", 0.9976, 0.0008, 0.6137], ["Ga", 0.1682, 0.3382, 0.6146], ["Ga", 0.3343, 0.6674, 0.6124], ["Ga", 0.3409, 0.1668, 0.6141], ["Ga", 0.5005, 0.4988, 0.6126], ["Ga", 0.6712, 0.8438, 0.6107], ["Ga", 0.4912, 0.9905, 0.6139], ["Ga", 0.669, 0.3363, 0.6141], ["Ga", 0.826, 0.6623, 0.6127], ["Ga", 0.8363, 0.1735, 0.6131], ["N", 0.17, 0.6736, 0.5991], ["N", 0.331, 0.9998, 0.5986], ["N", 0.1694, 0.168, 0.6014], ["N", 0.3344, 0.4995, 0.5992], ["N", 0.5005, 0.8331, 0.598], ["N", 0.5029, 0.3346, 0.5991], ["N", 0.6642, 0.6702, 0.599], ["N", 0.8385, 0.0085, 0.5983], ["N", 0.663, 0.1647, 0.6011], ["N", 0.8346, 0.5003, 0.5995], ["N", 0.993, 0.8323, 0.5996], ["N", 0.003, 0.3409, 0.5999], ["Ga", 0.1668, 0.6675, 0.5567], ["Ga", 0.3329, 0.9998, 0.5564], ["Ga", 0.1674, 0.167, 0.5575], ["Ga", 0.3333, 0.4997, 0.5565], ["Ga", 0.4996, 0.8334, 0.5559], ["Ga", 0.5004, 0.3331, 0.5564], ["Ga", 0.6663, 0.6669, 0.5562], ["Ga", 0.8347, 0.0016, 0.5559], ["Ga", 0.6658, 0.1661, 0.5573], ["Ga", 0.8339, 0.4997, 0.5567], ["Ga", 0.9993, 0.8333, 0.5567], ["Ga", 0.0009, 0.3349, 0.557], ["N", 0.0, 0.5, 0.5424], ["N", 0.1667, 0.8333, 0.5424], ["N", 0.0, 0.0, 0.5424], ["N", 0.1667, 0.3333, 0.5424], ["N", 0.3333, 0.6667, 0.5424], ["N", 0.3333, 0.1667, 0.5424], ["N", 0.5, 0.5, 0.5424], ["N", 0.6667, 0.8333, 0.5424], ["N", 0.5, 0.0, 0.5424], ["N", 0.6667, 0.3333, 0.5424], ["N", 0.8333, 0.6667, 0.5424], ["N", 0.8333, 0.1667, 0.5424], ["Ga", 0.0, 0.5, 0.4996], ["Ga", 0.1667, 0.8333, 0.4996], ["Ga", 0.0, 0.0, 0.4996], ["Ga", 0.1667, 0.3333, 0.4996], ["Ga", 0.3333, 0.6667, 0.4996], ["Ga", 0.3333, 0.1667, 0.4996], ["Ga", 0.5, 0.5, 0.4996], ["Ga", 0.6667, 0.8333, 0.4996], ["Ga", 0.5, 0.0, 0.4996], ["Ga", 0.6667, 0.3333, 0.4996], ["Ga", 0.8333, 0.6667, 0.4996], ["Ga", 0.8333, 0.1667, 0.4996], ["N", 0.1667, 0.6667, 0.4856], ["N", 0.3333, 1.0, 0.4856], ["N", 0.1667, 0.1667, 0.4856], ["N", 0.3333, 0.5, 0.4856], ["N", 0.5, 0.8333, 0.4856], ["N", 0.5, 0.3333, 0.4856], ["N", 0.6667, 0.6667, 0.4856], ["N", 0.8333, 1.0, 0.4856], ["N", 0.6667, 0.1667, 0.4856], ["N", 0.8333, 0.5, 0.4856], ["N", 0.0, 0.8333, 0.4856], ["N", 1.0, 0.3333, 0.4856], ["Ga", 0.1667, 0.6667, 0.4429], ["Ga", 0.3333, 1.0, 0.4429], ["Ga", 0.1667, 0.1667, 0.4429], ["Ga", 0.3333, 0.5, 0.4429], ["Ga", 0.5, 0.8333, 0.4429], ["Ga", 0.5, 0.3333, 0.4429], ["Ga", 0.6667, 0.6667, 0.4429], ["Ga", 0.8333, 1.0, 0.4429], ["Ga", 0.6667, 0.1667, 0.4429], ["Ga", 0.8333, 0.5, 0.4429], ["Ga", 0.0, 0.8333, 0.4429], ["Ga", 1.0, 0.3333, 0.4429], ["N", 0.0, 0.5, 0.4289], ["N", 0.1667, 0.8333, 0.4289], ["N", 0.0, 0.0, 0.4289], ["N", 0.1667, 0.3333, 0.4289], ["N", 0.3333, 0.6667, 0.4289], ["N", 0.3333, 0.1667, 0.4289], ["N", 0.5, 0.5, 0.4289], ["N", 0.6667, 0.8333, 0.4289], ["N", 0.5, 0.0, 0.4289], ["N", 0.6667, 0.3333, 0.4289], ["N", 0.8333, 0.6667, 0.4289], ["N", 0.8333, 0.1667, 0.4289], ["Ga", 0.0, 0.5, 0.3861], ["Ga", 0.1667, 0.8333, 0.3861], ["Ga", 0.0, 0.0, 0.3861], ["Ga", 0.1667, 0.3333, 0.3861], ["Ga", 0.3333, 0.6667, 0.3861], ["Ga", 0.3333, 0.1667, 0.3861], ["Ga", 0.5, 0.5, 0.3861], ["Ga", 0.6667, 0.8333, 0.3861], ["Ga", 0.5, 0.0, 0.3861], ["Ga", 0.6667, 0.3333, 0.3861], ["Ga", 0.8333, 0.6667, 0.3861], ["Ga", 0.8333, 0.1667, 0.3861], ["N", 0.1667, 0.6667, 0.3721], ["N", 0.3333, 1.0, 0.3721], ["N", 0.1667, 0.1667, 0.3721], ["N", 0.3333, 0.5, 0.3721], ["N", 0.5, 0.8333, 0.3721], ["N", 0.5, 0.3333, 0.3721], ["N", 0.6667, 0.6667, 0.3721], ["N", 0.8333, 1.0, 0.3721], ["N", 0.6667, 0.1667, 0.3721], ["N", 0.8333, 0.5, 0.3721], ["N", 0.0, 0.8333, 0.3721], ["N", 1.0, 0.3333, 0.3721], ["H", 0.3333, 1.0, 0.3498], ["H", 0.1667, 0.1667, 0.3498], ["H", 0.3333, 0.5, 0.3498], ["H", 0.5, 0.8333, 0.3498], ["H", 0.6667, 0.6667, 0.3498], ["H", 0.6667, 0.1667, 0.3498], ["H", 0.8333, 0.5, 0.3498], ["H", 0.0, 0.8333, 0.3498], ["H", 1.0, 0.3333, 0.3498], ["Ga", 0.9925, 0.4953, 0.9979], ["Ga", 0.1677, 0.8335, 0.9995], ["Ga", 0.9998, 0.9995, 0.0004], ["Ga", 0.166, 0.3307, 0.0003], ["Ga", 0.3319, 0.6657, 0.0011], ["Ga", 0.3314, 0.1648, 0.0008], ["Ga", 0.4991, 0.4994, 0.0007], ["Ga", 0.6693, 0.8389, 0.998], ["Ga", 0.5029, 0.0025, 0.9996], ["Ga", 0.6638, 0.334, 0.0031], ["Ga", 0.8318, 0.6677, 0.0006], ["Ga", 0.8335, 0.1665, 0.0007], ["N", 0.1623, 0.662, 0.0131], ["N", 0.3336, 0.9998, 0.014], ["N", 0.1656, 0.1655, 0.0145], ["N", 0.332, 0.4989, 0.0141], ["N", 0.5005, 0.832, 0.0135], ["N", 0.4957, 0.3328, 0.015], ["N", 0.6642, 0.6691, 0.0133], ["N", 0.8339, 0.0005, 0.0141], ["N", 0.6688, 0.1685, 0.0148], ["N", 0.8317, 0.501, 0.0146], ["N", 0.001, 0.8341, 0.0139], ["N", 0.0008, 0.3342, 0.0132], ["Ga", 0.1656, 0.6657, 0.0562], ["Ga", 0.3335, 0.9998, 0.0566], ["Ga", 0.1666, 0.1665, 0.0569], ["Ga", 0.3332, 0.4998, 0.0568], ["Ga", 0.5007, 0.8333, 0.0563], ["Ga", 0.4991, 0.3333, 0.0573], ["Ga", 0.6664, 0.6676, 0.0563], ["Ga", 0.8332, 0.9997, 0.0567], ["Ga", 0.6669, 0.1664, 0.0571], ["Ga", 0.834, 0.5006, 0.0569], ["Ga", 0.0006, 0.8337, 0.0566], ["Ga", 0.0003, 0.334, 0.0563], ["N", 0.0, 0.5, 0.0707], ["N", 0.1667, 0.8333, 0.0707], ["N", 0.0, 0.0, 0.0707], ["N", 0.1667, 0.3333, 0.0707], ["N", 0.3333, 0.6667, 0.0707], ["N", 0.3333, 0.1667, 0.0707], ["N", 0.5, 0.5, 0.0707], ["N", 0.6667, 0.8333, 0.0707], ["N", 0.5, 0.0, 0.0707], ["N", 0.6667, 0.3333, 0.0707], ["N", 0.8333, 0.6667, 0.0707], ["N", 0.8333, 0.1667, 0.0707], ["Ga", 0.0, 0.5, 0.1135], ["Ga", 0.1667, 0.8333, 0.1135], ["Ga", 0.0, 0.0, 0.1135], ["Ga", 0.1667, 0.3333, 0.1135], ["Ga", 0.3333, 0.6667, 0.1135], ["Ga", 0.3333, 0.1667, 0.1135], ["Ga", 0.5, 0.5, 0.1135], ["Ga", 0.6667, 0.8333, 0.1135], ["Ga", 0.5, 0.0, 0.1135], ["Ga", 0.6667, 0.3333, 0.1135], ["Ga", 0.8333, 0.6667, 0.1135], ["Ga", 0.8333, 0.1667, 0.1135], ["N", 0.1667, 0.6667, 0.1275], ["N", 0.3333, 1.0, 0.1275], ["N", 0.1667, 0.1667, 0.1275], ["N", 0.3333, 0.5, 0.1275], ["N", 0.5, 0.8333, 0.1275], ["N", 0.5, 0.3333, 0.1275], ["N", 0.6667, 0.6667, 0.1275], ["N", 0.8333, 1.0, 0.1275], ["N", 0.6667, 0.1667, 0.1275], ["N", 0.8333, 0.5, 0.1275], ["N", 0.0, 0.8333, 0.1275], ["N", 1.0, 0.3333, 0.1275], ["Ga", 0.1667, 0.6667, 0.1703], ["Ga", 0.3333, 1.0, 0.1703], ["Ga", 0.1667, 0.1667, 0.1703], ["Ga", 0.3333, 0.5, 0.1703], ["Ga", 0.5, 0.8333, 0.1703], ["Ga", 0.5, 0.3333, 0.1703], ["Ga", 0.6667, 0.6667, 0.1703], ["Ga", 0.8333, 1.0, 0.1703], ["Ga", 0.6667, 0.1667, 0.1703], ["Ga", 0.8333, 0.5, 0.1703], ["Ga", 0.0, 0.8333, 0.1703], ["Ga", 1.0, 0.3333, 0.1703], ["N", 0.0, 0.5, 0.1843], ["N", 0.1667, 0.8333, 0.1843], ["N", 0.0, 0.0, 0.1843], ["N", 0.1667, 0.3333, 0.1843], ["N", 0.3333, 0.6667, 0.1843], ["N", 0.3333, 0.1667, 0.1843], ["N", 0.5, 0.5, 0.1843], ["N", 0.6667, 0.8333, 0.1843], ["N", 0.5, 0.0, 0.1843], ["N", 0.6667, 0.3333, 0.1843], ["N", 0.8333, 0.6667, 0.1843], ["N", 0.8333, 0.1667, 0.1843], ["Ga", 0.0, 0.5, 0.227], ["Ga", 0.1667, 0.8333, 0.227], ["Ga", 0.0, 0.0, 0.227], ["Ga", 0.1667, 0.3333, 0.227], ["Ga", 0.3333, 0.6667, 0.227], ["Ga", 0.3333, 0.1667, 0.227], ["Ga", 0.5, 0.5, 0.227], ["Ga", 0.6667, 0.8333, 0.227], ["Ga", 0.5, 0.0, 0.227], ["Ga", 0.6667, 0.3333, 0.227], ["Ga", 0.8333, 0.6667, 0.227], ["Ga", 0.8333, 0.1667, 0.227], ["N", 0.1667, 0.6667, 0.241], ["N", 0.3333, 1.0, 0.241], ["N", 0.1667, 0.1667, 0.241], ["N", 0.3333, 0.5, 0.241], ["N", 0.5, 0.8333, 0.241], ["N", 0.5, 0.3333, 0.241], ["N", 0.6667, 0.6667, 0.241], ["N", 0.8333, 1.0, 0.241], ["N", 0.6667, 0.1667, 0.241], ["N", 0.8333, 0.5, 0.241], ["N", 0.0, 0.8333, 0.241], ["N", 1.0, 0.3333, 0.241], ["H", 0.3333, 1.0, 0.2633], ["H", 0.1667, 0.1667, 0.2633], ["H", 0.3333, 0.5, 0.2633], ["H", 0.5, 0.8333, 0.2633], ["H", 0.6667, 0.6667, 0.2633], ["H", 0.6667, 0.1667, 0.2633], ["H", 0.8333, 0.5, 0.2633], ["H", 0.0, 0.8333, 0.2633], ["H", 1.0, 0.3333, 0.2633], ["Ta", 0.3265, 0.498, 0.9375], ["Ta", 0.7556, 0.4983, 0.8706], ["O", 0.4507, 0.9532, 0.6529], ["O", 0.7961, 0.8597, 0.7], ["Ta", 0.4964, 0.3047, 0.934], ["O", 0.5177, 0.5, 0.6538], ["O", 0.6349, 0.1377, 0.754], ["O", 0.1915, 0.551, 0.7848], ["Ho", 0.9902, 0.6646, 0.9347], ["Ho", 0.4298, 0.321, 0.7437], ["Ta", 0.8218, 0.0261, 0.9297], ["O", 0.1218, 0.6788, 0.8524], ["O", 0.8644, 0.433, 0.7797], ["Ho", 0.8254, 0.8134, 0.8612], ["Ho", 0.3187, 0.5962, 0.7448], ["O", 0.9888, 0.1602, 0.7021], ["O", 0.0818, 0.7559, 0.7795], ["O", 0.6462, 0.4578, 0.9129], ["Ta", 0.8188, 0.0255, 0.6798], ["O", 0.8691, 0.6817, 0.895], ["O", 0.5711, 0.3228, 0.708], ["O", 0.7045, 0.8647, 0.9574], ["O", 0.142, 0.119, 0.798], ["O", 0.7294, 0.0953, 0.9073], ["Ho", 0.5235, 0.1326, 0.6796], ["O", 0.448, 0.6016, 0.8281], ["O", 0.4747, 0.6078, 0.9104], ["O", 0.0244, 0.895, 0.8428], ["O", 0.6644, 0.3435, 0.6555], ["O", 0.1718, 0.8194, 0.9597], ["O", 0.6322, 0.323, 0.9631], ["O", 0.3329, 0.3147, 0.9145], ["Ho", 0.5258, 0.6908, 0.6739], ["O", 0.361, 0.167, 0.6545], ["O", 0.6646, 0.311, 0.8624], ["O", 0.5383, 0.5417, 0.7085], ["O", 0.6874, 0.8799, 0.651], ["O", 0.0077, 0.1473, 0.9134], ["O", 0.3317, 0.6469, 0.9592], ["Ho", 0.0736, 0.1528, 0.7471], ["Ta", 0.8233, 0.2791, 0.7561], ["Ho", 0.2496, 0.7622, 0.679], ["Ho", 0.9634, 0.8633, 0.7948], ["O", 0.3135, 0.3003, 0.84], ["O", 0.3558, 0.0615, 0.8384], ["O", 0.9464, 0.4728, 0.9582], ["Ta", 0.3238, 0.172, 0.811], ["O", 0.496, 0.7682, 0.716], ["O", 0.8362, 0.1636, 0.96], ["O", 0.9855, 0.9999, 0.6559], ["Ta", 0.1571, 0.1352, 0.9316], ["O", 0.7514, 0.7972, 0.8161], ["O", 0.8906, 0.3827, 0.7221], ["Ho", 0.9357, 0.6077, 0.7419], ["O", 0.0301, 0.5405, 0.6546], ["O", 0.3858, 0.9223, 0.8888], ["O", 0.0916, 0.7722, 0.7126], ["Ho", 0.2759, 0.4301, 0.8035], ["O", 0.2066, 0.4723, 0.9046], ["Ho", 0.5593, 0.8176, 0.8038], ["Ho", 0.7739, 0.2897, 0.9321], ["O", 0.6273, 0.5627, 0.8611], ["O", 0.7809, 0.8751, 0.9035], ["O", 0.6805, 0.9109, 0.7595], ["O", 0.4601, 0.3583, 0.7941], ["O", 0.363, 0.1186, 0.7731], ["O", 0.1657, 0.688, 0.9076], ["Ho", 0.188, 0.1713, 0.6745], ["O", 0.8519, 0.1802, 0.6538], ["O", 0.3463, 0.664, 0.6524], ["O", 0.8307, 0.6756, 0.9609], ["O", 0.5119, 0.6161, 0.7712], ["O", 0.1384, 0.8427, 0.6533], ["Ho", 0.0476, 0.5871, 0.8086], ["O", 0.4003, 0.9634, 0.7142], ["O", 0.6097, 0.9637, 0.8369], ["O", 0.1912, 0.3332, 0.9596], ["Ho", 0.3849, 0.4791, 0.8686], ["O", 0.1622, 0.0027, 0.9089], ["Ta", 0.104, 0.5395, 0.8797], ["O", 0.0143, 0.0234, 0.9599], ["Ho", 0.6867, 0.7232, 0.7388], ["O", 0.1887, 0.5684, 0.7082], ["O", 0.7928, 0.6544, 0.7699], ["O", 0.3246, 0.1721, 0.9596], ["Ho", 0.0332, 0.391, 0.6823], ["O", 0.9326, 0.2111, 0.7693], ["Ho", 0.1952, 0.8984, 0.8685], ["Ta", 0.6467, 0.4798, 0.6811], ["O", 0.5278, 0.1843, 0.9138], ["O", 0.2492, 0.1486, 0.7196], ["Ho", 0.2245, 0.9408, 0.7444], ["O", 0.6836, 0.047, 0.7015], ["O", 0.7922, 0.6353, 0.653], ["O", 0.4904, 0.4929, 0.9591], ["O", 0.9124, 0.453, 0.8928], ["Ho", 0.636, 0.5659, 0.8073], ["Ho", 0.9526, 0.7956, 0.6797], ["Ho", 0.6865, 0.6752, 0.929], ["O", 0.5139, 0.9991, 0.9609], ["Ho", 0.3579, 0.8562, 0.9333], ["O", 0.1574, 0.461, 0.8481], ["Ho", 0.5619, 0.0776, 0.8663], ["Ta", 0.5483, 0.9412, 0.7381], ["O", 0.7976, 0.6037, 0.7077], ["O", 0.0144, 0.9377, 0.7506], ["O", 0.2607, 0.3681, 0.7543], ["O", 0.4102, 0.8368, 0.7663], ["O", 0.1714, 0.3385, 0.6553], ["O", 0.8402, 0.5732, 0.8342]]}, "structure_after_r2scan": {"lattice_angstrom": [[9.567, 5.524, 0.0], [-9.567, 5.524, 0.0], [0.0, 0.0, 45.761]], "sites_fractional": [["Ga", 0.0044, 0.5062, 0.6154], ["Ga", 0.1639, 0.8342, 0.614], ["Ga", 0.9983, 0.9984, 0.6141], ["Ga", 0.1684, 0.3359, 0.6149], ["Ga", 0.3336, 0.6658, 0.6126], ["Ga", 0.3391, 0.1645, 0.614], ["Ga", 0.5008, 0.4973, 0.6126], ["Ga", 0.6717, 0.8415, 0.6116], ["Ga", 0.4919, 0.9894, 0.6144], ["Ga", 0.668, 0.3336, 0.6146], ["Ga", 0.8264, 0.6601, 0.613], ["Ga", 0.8372, 0.1707, 0.6135], ["N", 0.1689, 0.6702, 0.5993], ["N", 0.3309, 0.9976, 0.5989], ["N", 0.1688, 0.166, 0.6012], ["N", 0.3344, 0.4981, 0.5994], ["N", 0.5014, 0.8319, 0.5984], ["N", 0.5024, 0.3325, 0.5992], ["N", 0.665, 0.6688, 0.5992], ["N", 0.8385, 0.0056, 0.5987], ["N", 0.664, 0.1633, 0.6013], ["N", 0.8338, 0.4977, 0.5998], ["N", 0.994, 0.8302, 0.5999], ["N", 0.0032, 0.3378, 0.6], ["Ga", 0.1667, 0.6672, 0.5569], ["Ga", 0.3329, 0.9995, 0.5567], ["Ga", 0.1672, 0.1668, 0.5575], ["Ga", 0.3332, 0.4995, 0.5567], ["Ga", 0.4999, 0.8334, 0.5563], ["Ga", 0.5004, 0.3329, 0.5566], ["Ga", 0.6665, 0.667, 0.5564], ["Ga", 0.8346, 0.0012, 0.5562], ["Ga", 0.6659, 0.166, 0.5575], ["Ga", 0.8338, 0.4993, 0.5569], ["Ga", 0.9993, 0.833, 0.5569], ["Ga", 0.0009, 0.3346, 0.5572], ["N", 0.0, 0.5, 0.5424], ["N", 0.1667, 0.8333, 0.5424], ["N", 0.0, 0.0, 0.5424], ["N", 0.1667, 0.3333, 0.5424], ["N", 0.3333, 0.6667, 0.5424], ["N", 0.3333, 0.1667, 0.5424], ["N", 0.5, 0.5, 0.5424], ["N", 0.6667, 0.8333, 0.5424], ["N", 0.5, 0.0, 0.5424], ["N", 0.6667, 0.3333, 0.5424], ["N", 0.8333, 0.6667, 0.5424], ["N", 0.8333, 0.1667, 0.5424], ["Ga", 0.0, 0.5, 0.4996], ["Ga", 0.1667, 0.8333, 0.4996], ["Ga", 0.0, 0.0, 0.4996], ["Ga", 0.1667, 0.3333, 0.4996], ["Ga", 0.3333, 0.6667, 0.4996], ["Ga", 0.3333, 0.1667, 0.4996], ["Ga", 0.5, 0.5, 0.4996], ["Ga", 0.6667, 0.8333, 0.4996], ["Ga", 0.5, 0.0, 0.4996], ["Ga", 0.6667, 0.3333, 0.4996], ["Ga", 0.8333, 0.6667, 0.4996], ["Ga", 0.8333, 0.1667, 0.4996], ["N", 0.1667, 0.6667, 0.4856], ["N", 0.3333, 1.0, 0.4856], ["N", 0.1667, 0.1667, 0.4856], ["N", 0.3333, 0.5, 0.4856], ["N", 0.5, 0.8333, 0.4856], ["N", 0.5, 0.3333, 0.4856], ["N", 0.6667, 0.6667, 0.4856], ["N", 0.8333, 1.0, 0.4856], ["N", 0.6667, 0.1667, 0.4856], ["N", 0.8333, 0.5, 0.4856], ["N", 0.0, 0.8333, 0.4856], ["N", 1.0, 0.3333, 0.4856], ["Ga", 0.1667, 0.6667, 0.4429], ["Ga", 0.3333, 1.0, 0.4429], ["Ga", 0.1667, 0.1667, 0.4429], ["Ga", 0.3333, 0.5, 0.4429], ["Ga", 0.5, 0.8333, 0.4429], ["Ga", 0.5, 0.3333, 0.4429], ["Ga", 0.6667, 0.6667, 0.4429], ["Ga", 0.8333, 1.0, 0.4429], ["Ga", 0.6667, 0.1667, 0.4429], ["Ga", 0.8333, 0.5, 0.4429], ["Ga", 0.0, 0.8333, 0.4429], ["Ga", 1.0, 0.3333, 0.4429], ["N", 0.0, 0.5, 0.4289], ["N", 0.1667, 0.8333, 0.4289], ["N", 0.0, 0.0, 0.4289], ["N", 0.1667, 0.3333, 0.4289], ["N", 0.3333, 0.6667, 0.4289], ["N", 0.3333, 0.1667, 0.4289], ["N", 0.5, 0.5, 0.4289], ["N", 0.6667, 0.8333, 0.4289], ["N", 0.5, 0.0, 0.4289], ["N", 0.6667, 0.3333, 0.4289], ["N", 0.8333, 0.6667, 0.4289], ["N", 0.8333, 0.1667, 0.4289], ["Ga", 0.0, 0.5, 0.3861], ["Ga", 0.1667, 0.8333, 0.3861], ["Ga", 0.0, 0.0, 0.3861], ["Ga", 0.1667, 0.3333, 0.3861], ["Ga", 0.3333, 0.6667, 0.3861], ["Ga", 0.3333, 0.1667, 0.3861], ["Ga", 0.5, 0.5, 0.3861], ["Ga", 0.6667, 0.8333, 0.3861], ["Ga", 0.5, 0.0, 0.3861], ["Ga", 0.6667, 0.3333, 0.3861], ["Ga", 0.8333, 0.6667, 0.3861], ["Ga", 0.8333, 0.1667, 0.3861], ["N", 0.1667, 0.6667, 0.3721], ["N", 0.3333, 1.0, 0.3721], ["N", 0.1667, 0.1667, 0.3721], ["N", 0.3333, 0.5, 0.3721], ["N", 0.5, 0.8333, 0.3721], ["N", 0.5, 0.3333, 0.3721], ["N", 0.6667, 0.6667, 0.3721], ["N", 0.8333, 1.0, 0.3721], ["N", 0.6667, 0.1667, 0.3721], ["N", 0.8333, 0.5, 0.3721], ["N", 0.0, 0.8333, 0.3721], ["N", 1.0, 0.3333, 0.3721], ["H", 0.3333, 1.0, 0.3498], ["H", 0.1667, 0.1667, 0.3498], ["H", 0.3333, 0.5, 0.3498], ["H", 0.5, 0.8333, 0.3498], ["H", 0.6667, 0.6667, 0.3498], ["H", 0.6667, 0.1667, 0.3498], ["H", 0.8333, 0.5, 0.3498], ["H", 0.0, 0.8333, 0.3498], ["H", 1.0, 0.3333, 0.3498], ["Ga", 0.9922, 0.4944, 0.9974], ["Ga", 0.1673, 0.8327, 0.9987], ["Ga", 0.0003, 0.0004, 0.9997], ["Ga", 0.1667, 0.3322, 0.9993], ["Ga", 0.3318, 0.6652, 0.0002], ["Ga", 0.3315, 0.1649, 0.0002], ["Ga", 0.4992, 0.5, 0.0], ["Ga", 0.6703, 0.8388, 0.9975], ["Ga", 0.5024, 0.0026, 0.9987], ["Ga", 0.6642, 0.3348, 0.0024], ["Ga", 0.8327, 0.6677, 1.0], ["Ga", 0.8336, 0.1663, 0.0005], ["N", 0.1626, 0.6617, 0.0127], ["N", 0.3331, 0.9997, 0.0135], ["N", 0.1663, 0.167, 0.0139], ["N", 0.3325, 0.4994, 0.0137], ["N", 0.5008, 0.8321, 0.0128], ["N", 0.4959, 0.3332, 0.0144], ["N", 0.665, 0.669, 0.0129], ["N", 0.8344, 0.0005, 0.0139], ["N", 0.6685, 0.1688, 0.0143], ["N", 0.8322, 0.5011, 0.0143], ["N", 0.0015, 0.8348, 0.0134], ["N", 0.0014, 0.334, 0.0129], ["Ga", 0.1656, 0.6657, 0.0559], ["Ga", 0.3333, 0.9997, 0.0563], ["Ga", 0.1666, 0.1668, 0.0566], ["Ga", 0.3332, 0.4999, 0.0566], ["Ga", 0.5007, 0.8333, 0.056], ["Ga", 0.499, 0.3333, 0.057], ["Ga", 0.6665, 0.6676, 0.0561], ["Ga", 0.8333, 0.9997, 0.0565], ["Ga", 0.6667, 0.1664, 0.0568], ["Ga", 0.834, 0.5006, 0.0567], ["Ga", 0.0007, 0.8338, 0.0563], ["Ga", 0.0005, 0.3341, 0.0561], ["N", 0.0, 0.5, 0.0707], ["N", 0.1667, 0.8333, 0.0707], ["N", 0.0, 0.0, 0.0707], ["N", 0.1667, 0.3333, 0.0707], ["N", 0.3333, 0.6667, 0.0707], ["N", 0.3333, 0.1667, 0.0707], ["N", 0.5, 0.5, 0.0707], ["N", 0.6667, 0.8333, 0.0707], ["N", 0.5, 0.0, 0.0707], ["N", 0.6667, 0.3333, 0.0707], ["N", 0.8333, 0.6667, 0.0707], ["N", 0.8333, 0.1667, 0.0707], ["Ga", 0.0, 0.5, 0.1135], ["Ga", 0.1667, 0.8333, 0.1135], ["Ga", 0.0, 0.0, 0.1135], ["Ga", 0.1667, 0.3333, 0.1135], ["Ga", 0.3333, 0.6667, 0.1135], ["Ga", 0.3333, 0.1667, 0.1135], ["Ga", 0.5, 0.5, 0.1135], ["Ga", 0.6667, 0.8333, 0.1135], ["Ga", 0.5, 0.0, 0.1135], ["Ga", 0.6667, 0.3333, 0.1135], ["Ga", 0.8333, 0.6667, 0.1135], ["Ga", 0.8333, 0.1667, 0.1135], ["N", 0.1667, 0.6667, 0.1275], ["N", 0.3333, 1.0, 0.1275], ["N", 0.1667, 0.1667, 0.1275], ["N", 0.3333, 0.5, 0.1275], ["N", 0.5, 0.8333, 0.1275], ["N", 0.5, 0.3333, 0.1275], ["N", 0.6667, 0.6667, 0.1275], ["N", 0.8333, 1.0, 0.1275], ["N", 0.6667, 0.1667, 0.1275], ["N", 0.8333, 0.5, 0.1275], ["N", 0.0, 0.8333, 0.1275], ["N", 1.0, 0.3333, 0.1275], ["Ga", 0.1667, 0.6667, 0.1703], ["Ga", 0.3333, 1.0, 0.1703], ["Ga", 0.1667, 0.1667, 0.1703], ["Ga", 0.3333, 0.5, 0.1703], ["Ga", 0.5, 0.8333, 0.1703], ["Ga", 0.5, 0.3333, 0.1703], ["Ga", 0.6667, 0.6667, 0.1703], ["Ga", 0.8333, 1.0, 0.1703], ["Ga", 0.6667, 0.1667, 0.1703], ["Ga", 0.8333, 0.5, 0.1703], ["Ga", 0.0, 0.8333, 0.1703], ["Ga", 1.0, 0.3333, 0.1703], ["N", 0.0, 0.5, 0.1843], ["N", 0.1667, 0.8333, 0.1843], ["N", 0.0, 0.0, 0.1843], ["N", 0.1667, 0.3333, 0.1843], ["N", 0.3333, 0.6667, 0.1843], ["N", 0.3333, 0.1667, 0.1843], ["N", 0.5, 0.5, 0.1843], ["N", 0.6667, 0.8333, 0.1843], ["N", 0.5, 0.0, 0.1843], ["N", 0.6667, 0.3333, 0.1843], ["N", 0.8333, 0.6667, 0.1843], ["N", 0.8333, 0.1667, 0.1843], ["Ga", 0.0, 0.5, 0.227], ["Ga", 0.1667, 0.8333, 0.227], ["Ga", 0.0, 0.0, 0.227], ["Ga", 0.1667, 0.3333, 0.227], ["Ga", 0.3333, 0.6667, 0.227], ["Ga", 0.3333, 0.1667, 0.227], ["Ga", 0.5, 0.5, 0.227], ["Ga", 0.6667, 0.8333, 0.227], ["Ga", 0.5, 0.0, 0.227], ["Ga", 0.6667, 0.3333, 0.227], ["Ga", 0.8333, 0.6667, 0.227], ["Ga", 0.8333, 0.1667, 0.227], ["N", 0.1667, 0.6667, 0.241], ["N", 0.3333, 1.0, 0.241], ["N", 0.1667, 0.1667, 0.241], ["N", 0.3333, 0.5, 0.241], ["N", 0.5, 0.8333, 0.241], ["N", 0.5, 0.3333, 0.241], ["N", 0.6667, 0.6667, 0.241], ["N", 0.8333, 1.0, 0.241], ["N", 0.6667, 0.1667, 0.241], ["N", 0.8333, 0.5, 0.241], ["N", 0.0, 0.8333, 0.241], ["N", 1.0, 0.3333, 0.241], ["H", 0.3333, 1.0, 0.2633], ["H", 0.1667, 0.1667, 0.2633], ["H", 0.3333, 0.5, 0.2633], ["H", 0.5, 0.8333, 0.2633], ["H", 0.6667, 0.6667, 0.2633], ["H", 0.6667, 0.1667, 0.2633], ["H", 0.8333, 0.5, 0.2633], ["H", 0.0, 0.8333, 0.2633], ["H", 1.0, 0.3333, 0.2633], ["Ta", 0.3316, 0.5006, 0.9355], ["Ta", 0.7623, 0.4982, 0.8699], ["O", 0.4526, 0.9542, 0.6534], ["O", 0.8111, 0.861, 0.7011], ["Ta", 0.4993, 0.3077, 0.9333], ["O", 0.5194, 0.5007, 0.6535], ["O", 0.636, 0.1338, 0.7534], ["O", 0.1863, 0.5369, 0.7839], ["Ho", 0.9898, 0.6581, 0.934], ["Ho", 0.4269, 0.301, 0.7456], ["Ta", 0.8262, 0.0269, 0.9294], ["O", 0.1411, 0.6835, 0.8508], ["O", 0.8626, 0.4251, 0.7796], ["Ho", 0.8302, 0.8132, 0.8606], ["Ho", 0.3243, 0.5844, 0.7466], ["O", 0.9938, 0.1575, 0.7031], ["O", 0.0787, 0.7382, 0.7788], ["O", 0.6352, 0.4615, 0.9102], ["Ta", 0.8223, 0.022, 0.681], ["O", 0.8689, 0.6813, 0.8949], ["O", 0.5654, 0.3205, 0.7084], ["O", 0.707, 0.8632, 0.9569], ["O", 0.1613, 0.1617, 0.7999], ["O", 0.7331, 0.0957, 0.9069], ["Ho", 0.5084, 0.129, 0.6803], ["O", 0.4288, 0.5862, 0.8271], ["O", 0.4847, 0.6176, 0.9101], ["O", 0.028, 0.8903, 0.8418], ["O", 0.6558, 0.3362, 0.6558], ["O", 0.1696, 0.8144, 0.9588], ["O", 0.6374, 0.33, 0.9621], ["O", 0.3346, 0.3197, 0.9141], ["Ho", 0.5205, 0.6858, 0.6742], ["O", 0.3534, 0.1601, 0.6546], ["O", 0.6664, 0.3116, 0.8616], ["O", 0.5441, 0.5467, 0.7077], ["O", 0.6887, 0.8714, 0.6523], ["O", 0.0108, 0.1532, 0.913], ["O", 0.3311, 0.6457, 0.9578], ["Ho", 0.083, 0.1504, 0.7488], ["Ta", 0.8262, 0.2727, 0.7563], ["Ho", 0.2549, 0.7619, 0.6808], ["Ho", 0.9559, 0.835, 0.7954], ["O", 0.3295, 0.308, 0.8419], ["O", 0.3582, 0.0599, 0.8399], ["O", 0.9466, 0.4693, 0.9577], ["Ta", 0.3331, 0.1777, 0.8127], ["O", 0.4994, 0.7629, 0.7167], ["O", 0.8343, 0.1622, 0.9599], ["O", 0.9901, 0.9942, 0.656], ["Ta", 0.1594, 0.139, 0.9309], ["O", 0.7489, 0.7915, 0.8162], ["O", 0.8948, 0.379, 0.7224], ["Ho", 0.9344, 0.5962, 0.742], ["O", 0.0244, 0.525, 0.6549], ["O", 0.3898, 0.9266, 0.8899], ["O", 0.0898, 0.7637, 0.7134], ["Ho", 0.2315, 0.3974, 0.8078], ["O", 0.2224, 0.4841, 0.8995], ["Ho", 0.5552, 0.8096, 0.804], ["Ho", 0.772, 0.2841, 0.9325], ["O", 0.641, 0.5726, 0.8579], ["O", 0.7888, 0.8778, 0.9031], ["O", 0.6802, 0.9053, 0.76], ["O", 0.4834, 0.3447, 0.7946], ["O", 0.3436, 0.1024, 0.7747], ["O", 0.1621, 0.6921, 0.9056], ["Ho", 0.1837, 0.1655, 0.6758], ["O", 0.8575, 0.1719, 0.6539], ["O", 0.3435, 0.6628, 0.6525], ["O", 0.8329, 0.6722, 0.9602], ["O", 0.5235, 0.6176, 0.7711], ["O", 0.1386, 0.8302, 0.6538], ["Ho", 0.0453, 0.5704, 0.8092], ["O", 0.3973, 0.9551, 0.7146], ["O", 0.5988, 0.9548, 0.8368], ["O", 0.1922, 0.3394, 0.9582], ["Ho", 0.4198, 0.4902, 0.8683], ["O", 0.1652, 0.0099, 0.9074], ["Ta", 0.1022, 0.5371, 0.878], ["O", 0.0144, 0.0257, 0.9591], ["Ho", 0.6893, 0.7204, 0.7383], ["O", 0.2004, 0.5656, 0.7085], ["O", 0.7934, 0.6476, 0.7696], ["O", 0.3261, 0.1754, 0.9589], ["Ho", 0.0419, 0.3898, 0.6836], ["O", 0.9418, 0.2115, 0.7691], ["Ho", 0.1982, 0.8938, 0.8689], ["Ta", 0.6463, 0.4789, 0.6815], ["O", 0.5366, 0.1913, 0.9131], ["O", 0.2502, 0.1406, 0.72], ["Ho", 0.2221, 0.9217, 0.7468], ["O", 0.6848, 0.0384, 0.7022], ["O", 0.7944, 0.632, 0.6533], ["O", 0.4909, 0.4957, 0.9583], ["O", 0.9129, 0.4566, 0.8932], ["Ho", 0.6292, 0.5623, 0.8052], ["Ho", 0.9547, 0.7886, 0.6802], ["Ho", 0.6936, 0.6799, 0.9287], ["O", 0.5089, 0.0009, 0.9599], ["Ho", 0.355, 0.8505, 0.933], ["O", 0.0988, 0.4356, 0.8432], ["Ho", 0.561, 0.0764, 0.8659], ["Ta", 0.5489, 0.9349, 0.7385], ["O", 0.7997, 0.5986, 0.7079], ["O", 0.0291, 0.9396, 0.7553], ["O", 0.2705, 0.3636, 0.7555], ["O", 0.4092, 0.8296, 0.7666], ["O", 0.1726, 0.3332, 0.6555], ["O", 0.853, 0.5725, 0.8342]]}, "definitions": "The barrier for holes is the channel's valence edge less the insulator's, and that for electrons is the insulator's conduction edge less the channel's. By our own rule, the glass's valence edge passes over one filled level for every 20 anions, which in oxides usually puts it 0.2 to 0.7 eV under the highest, and with nitrogen can put it further. Its conduction edge passes over up to as many empty levels that are spread over fewer than ten atoms.", "run_times": ["r²SCAN and HSE06 on the channel's crystal in our DFT code (4 atoms): 11 s on 16 vCPUs (Intel Xeon).", "melt, quench and vibrations of the glass with PET-MAD, 6 runs (95 atoms): 1,827 to 1,907 s each on 4 vCPUs (AMD EPYC).", "r²SCAN relaxation of the glass in our DFT code, 6 runs (95 atoms): 103 to 598 s each on 16 vCPUs (AMD EPYC).", "levels of the glass in our DFT code, once with HSE06 and twice with dielectric-dependent PBE0, 6 runs (95 atoms): 207 to 459 s each on 16 vCPUs (AMD EPYC, Intel Xeon).", "melt and quench of the insulator on the channel with PET-MAD, 10 runs (278 atoms): 1,091 to 1,837 s each on 16 vCPUs (AMD EPYC, Intel Xeon).", "r²SCAN relaxation of the stack in our DFT code, 10 runs (368 atoms): 366 to 1,556 s each on 16 vCPUs (AMD EPYC, Intel Xeon)."]}